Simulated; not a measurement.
{"material": "amorphous SiO₂/largely crystalline HfO₂ with an oxide layer of 50% La and 50% Zr, at 3.6×10¹⁴ cations/cm²", "family": "thinner and thicker dipole layers between amorphous silica and largely crystalline hafnia", "design": {"dopant": "La", "codopant": "Zr", "share": 50, "cations": 4}, "added_cations_1e14_per_cm2": {"La": 1.81, "Zr": 1.81}, "method": "Learned potentials made this structure. NEP89 quenched the two films, and PET-MAD relaxed them, and then, with every mass set to 25 u, melted the middle of the stack at 5000 K, held it at 3200 K for 4.5 ps, cooled it to 1400 K in 9 ps and then to 100 K, and relaxed it. r²SCAN at 500 eV (PAW, Γ point, dipole correction) then relaxed it for up to 12 steps, towards 0.12 eV/Å. Atoms tagged 0 stayed where the potentials put them, and those tagged 2 moved as one body. The undoped stacks' and crystalline oxides' values were calculated beforehand in the DFT code, with the same PAW files. A threshold shift is the vacuum step of a blank, which is the same stack with a layer of HfO₂, less this stack's. The blank's layer has as many cations as this one. What HSE06 adds to the blank is taken from a blank with eight. No cell was tested for whether bonds still join the silica to the hafnia.", "check_against_measurements": "At this dose the method failed its check. With La, Al and Y, mean shifts from the blank were 0.165 V off, where predicting no shift gives 0.166, though the three came out in the measured order. From the stack with no layer, which wasn't the check's zero, they were 0.05 V off. The measured values were interpolated or scaled from other doses, and the other elements and quantities are unchecked at this one. Measured with La alone, in other stacks: −55 mV for each 10¹⁴/cm² (Suarez-Segovia et al., IEEE Electron Device Letters), and −0.35 V from a cap of unknown dose (Sato et al., VLSI Symposium 2008). No measured shift was compared for Zr.", "limits": "There is no silicon channel, gate metal or fixed charge, and the layer was put at the interface by hand. The potentials have no explicit long-range electrostatics. PET-MAD's energies favour large dipoles more than r²SCAN's do, so it probably exaggerates differences between layers. The slab's free faces can set its gap. The melt's height is fixed by an assumed volume for each oxide, which the added thickness mostly repeats.", "note": "This is one small glass. Its step scatters from glass to glass by 0.6 to 1.2 V, depending on the layer, so only the mean of many is a prediction. A state's shares are as the DFT code divides it among the atoms, and another division would give other shares.", "zero_of_the_shifts": "The blank only adds HfO₂ to HfO₂, which should shift nothing, yet its vacuum step lies 0.21 ± 0.05 V from that of the stack with no layer, for an unknown cause. So the zero of these shifts is unsure by about that much, and those from the blank were mostly more negative than the measured ones.", "threshold_shift_of_all_cells_V": {"mean": -0.257, "standard_error": 0.071, "cells": 127, "mean_from_the_stack_with_no_layer": -0.046}, "r2SCAN": {"vacuum_step_hafnia_less_silica_eV": 0.205, "slab_gap_eV": 3.945, "highest_filled_state_shares": {"Si": 0.0, "O": 0.96, "Hf": 0.04, "Zr": 0.0, "La": 0.0}, "lowest_empty_state_shares": {"Si": 0.08, "O": 0.45, "Hf": 0.18, "Zr": 0.21, "La": 0.07}, "threshold_shift_V": -0.893, "largest_force_left_eV_per_angstrom": 0.12, "dopants": {"La": {"effective_coordination_number": 5.89, "oxygen_bond_angstrom": 2.456, "share_of_its_oxygens_on_Si": 0.46, "share_of_its_oxygens_on_Hf": 0.69}, "Zr": {"effective_coordination_number": 4.72, "oxygen_bond_angstrom": 2.044, "share_of_its_oxygens_on_Si": 0.33, "share_of_its_oxygens_on_Hf": 0.56}}, "Si_O_Si_bridges": 42, "oxygens_on_one_Si": 12, "O_O_bonds": 0}, "structure_from_the_learned_potentials": {"cell_angstrom": [10.5, 10.5, 28.0], "elements": "Si O O O O O O O O O Si O Si O O Si Si Si O O O O Si O O O O O Si O O Si O O O Si Si O O O O O O O O Si O Si O O Si Si Si O Si Si Si Si O O Si O O Si O O O Si O O Si O O O Hf Hf Hf O O Hf Hf O O O O Hf O O O Hf O O Hf O O O Hf O O Hf Hf Hf O Hf O O O O Hf O Hf O O O Hf Hf O O O O Hf O Hf O Hf O O O O Hf O O O O O O O Hf O O O O Hf Hf Zr O La O O O O O Zr La O", "tags": "10111111100010110000100100100100111111000100100010111111100011001100011121121111111122221112121212122121122122222111212221212212122211211121122211111111111", "positions_angstrom": [[5.254, 5.265, 12.255], [1.604, 3.578, 8.591], [8.892, 1.855, 9.414], [9.306, 1.482, 11.9], [8.304, 3.986, 11.056], [7.849, 10.0, 10.081], [6.867, 1.8, 11.111], [6.236, 6.341, 12.907], [5.133, 10.414, 10.67], [5.848, 6.997, 8.954], [1.526, 3.075, 7.058], [8.261, 9.441, 5.327], [8.36, 2.365, 10.872], [1.726, 1.472, 6.993], [9.427, 5.996, 12.237], [0.229, 6.619, 13.028], [8.939, 3.014, 5.973], [4.393, 4.19, 7.0], [9.164, 0.213, 7.45], [5.529, 4.785, 5.942], [1.322, 0.472, 12.338], [5.599, 0.946, 6.156], [9.341, 0.075, 5.833], [0.092, 8.095, 13.62], [7.541, 5.536, 7.512], [2.897, 3.779, 6.395], [6.532, 2.062, 14.359], [0.413, 10.182, 5.571], [8.28, 0.438, 8.771], [1.39, 6.787, 11.882], [4.138, 5.215, 8.233], [7.196, 8.347, 5.959], [10.441, 4.985, 9.984], [5.383, 6.016, 15.443], [2.716, 0.889, 9.425], [9.693, 0.015, 16.594], [1.643, 10.086, 9.321], [5.394, 3.872, 13.069], [1.435, 9.415, 7.811], [3.192, 10.084, 5.922], [8.231, 4.339, 5.27], [0.449, 0.827, 17.108], [5.116, 2.912, 7.696], [6.744, 0.899, 8.486], [8.29, 6.487, 9.791], [7.1, 5.345, 5.952], [7.702, 2.66, 6.997], [7.386, 6.855, 8.455], [2.781, 9.167, 10.094], [7.171, 6.848, 5.272], [1.136, 3.89, 10.066], [4.735, 5.982, 9.495], [0.286, 1.1, 11.319], [5.385, 5.029, 10.661], [3.938, 10.284, 9.632], [9.078, 5.406, 10.738], [6.69, 0.166, 11.098], [1.708, 10.411, 6.554], [7.702, 8.119, 7.489], [9.097, 1.572, 5.182], [5.042, 2.548, 13.976], [3.719, 5.758, 12.657], [4.488, 10.1, 8.152], [6.295, 1.896, 7.294], [0.264, 0.006, 10.048], [6.532, 7.862, 17.172], [5.653, 8.899, 5.977], [4.717, 10.113, 6.542], [10.487, 3.394, 6.484], [0.764, 2.56, 10.841], [2.688, 6.023, 11.398], [2.348, 4.531, 10.905], [4.678, 5.921, 22.818], [9.289, 3.776, 15.383], [5.507, 6.083, 17.538], [6.117, 9.424, 21.292], [6.944, 0.08, 14.535], [6.613, 4.161, 17.028], [1.038, 9.358, 19.167], [7.385, 0.774, 18.711], [2.154, 7.734, 18.595], [4.144, 8.781, 12.796], [6.139, 2.501, 19.141], [6.465, 5.678, 19.177], [2.236, 5.923, 22.767], [0.866, 2.423, 21.286], [9.928, 9.423, 22.818], [5.002, 0.674, 21.0], [1.361, 7.084, 16.839], [5.07, 2.7, 17.377], [9.346, 5.144, 18.068], [10.251, 7.673, 21.004], [1.366, 8.246, 15.165], [5.003, 7.672, 21.005], [3.242, 7.427, 14.902], [10.252, 4.174, 21.002], [8.27, 8.114, 16.227], [2.236, 2.424, 22.76], [6.866, 10.174, 12.611], [8.782, 4.172, 22.395], [6.119, 2.423, 21.296], [7.863, 4.078, 18.731], [9.928, 5.923, 22.818], [5.047, 9.385, 17.444], [4.023, 4.622, 17.703], [5.002, 4.172, 21.004], [2.278, 0.671, 20.804], [8.629, 2.268, 18.452], [0.867, 5.924, 21.292], [2.236, 9.427, 22.765], [3.53, 4.171, 22.392], [7.487, 2.426, 22.774], [7.53, 4.169, 20.811], [4.131, 1.5, 13.224], [2.232, 4.018, 18.651], [10.271, 5.094, 16.338], [7.53, 0.678, 20.811], [1.035, 2.496, 19.21], [7.529, 7.673, 20.81], [4.677, 9.422, 22.816], [3.53, 0.671, 22.39], [8.558, 9.948, 17.678], [6.116, 5.922, 21.294], [8.77, 6.362, 15.654], [3.531, 7.671, 22.393], [7.487, 9.426, 22.765], [6.037, 9.699, 19.134], [2.28, 4.175, 20.806], [3.145, 9.815, 17.799], [8.781, 7.672, 22.394], [9.93, 2.422, 22.815], [10.251, 0.672, 21.0], [5.99, 0.857, 17.083], [1.514, 5.888, 19.158], [4.677, 2.42, 22.818], [3.334, 2.144, 18.176], [10.175, 9.002, 16.143], [1.821, 0.691, 18.561], [7.487, 5.924, 22.767], [4.101, 7.473, 18.019], [4.381, 3.05, 15.375], [2.279, 7.673, 20.81], [0.867, 9.423, 21.29], [8.782, 0.672, 22.395], [5.158, 7.801, 14.17], [7.326, 8.5, 14.601], [7.424, 4.608, 14.67], [2.184, 9.988, 14.845], [1.514, 4.18, 16.778], [3.527, 6.751, 10.235], [8.703, 0.46, 15.374], [0.802, 5.768, 14.325], [3.015, 10.358, 13.157], [3.049, 5.158, 15.283], [5.227, 9.624, 15.303]]}, "structure_after_r2SCAN": {"cell_angstrom": [10.5, 10.5, 28.0], "elements": "Si O O O O O O O O O Si O Si O O Si Si Si O O O O Si O O O O O Si O O Si O O O Si Si O O O O O O O O Si O Si O O Si Si Si O Si Si Si Si O O Si O O Si O O O Si O O Si O O O Hf Hf Hf O O Hf Hf O O O O Hf O O O Hf O O Hf O O O Hf O O Hf Hf Hf O Hf O O O O Hf O Hf O O O Hf Hf O O O O Hf O Hf O Hf O O O O Hf O O O O O O O Hf O O O O Hf Hf Zr O La O O O O O Zr La O", "tags": "10111111100010110000100100100100111111000100100010111111100011001100011121121111111122221112121212122121122122222111212221212212122211211121122211111111111", "positions_angstrom": [[5.283, 5.173, 12.269], [1.604, 3.578, 8.591], [8.905, 1.836, 9.418], [9.362, 1.451, 11.916], [8.323, 3.941, 11.068], [7.86, 9.967, 10.056], [6.911, 1.735, 11.144], [6.257, 6.234, 12.954], [5.161, 10.356, 10.673], [5.848, 6.997, 8.954], [1.526, 3.075, 7.058], [8.261, 9.441, 5.327], [8.397, 2.318, 10.896], [1.726, 1.472, 6.993], [9.431, 5.985, 12.223], [0.233, 6.586, 13.028], [8.939, 3.014, 5.973], [4.393, 4.19, 7.0], [9.164, 0.213, 7.45], [5.529, 4.785, 5.942], [1.393, 0.416, 12.355], [5.599, 0.946, 6.156], [9.341, 0.075, 5.833], [0.119, 8.073, 13.601], [7.541, 5.536, 7.512], [2.897, 3.779, 6.395], [6.551, 1.971, 14.378], [0.413, 10.182, 5.571], [8.28, 0.438, 8.771], [1.413, 6.714, 11.898], [4.138, 5.215, 8.233], [7.196, 8.347, 5.959], [10.447, 4.932, 10.0], [5.333, 5.885, 15.467], [2.734, 0.852, 9.444], [9.647, -0.073, 16.592], [1.663, 10.053, 9.335], [5.416, 3.743, 13.017], [1.435, 9.415, 7.811], [3.192, 10.084, 5.922], [8.231, 4.339, 5.27], [0.415, 0.703, 17.129], [5.116, 2.912, 7.696], [6.744, 0.899, 8.486], [8.302, 6.449, 9.774], [7.1, 5.345, 5.952], [7.702, 2.66, 6.997], [7.386, 6.855, 8.455], [2.809, 9.114, 10.067], [7.171, 6.848, 5.272], [1.152, 3.849, 10.08], [4.75, 5.96, 9.51], [0.346, 1.05, 11.352], [5.419, 5.001, 10.659], [3.956, 10.247, 9.645], [9.084, 5.371, 10.741], [6.718, 0.104, 11.117], [1.708, 10.411, 6.554], [7.702, 8.119, 7.489], [9.097, 1.572, 5.182], [5.067, 2.444, 13.963], [3.745, 5.653, 12.675], [4.488, 10.1, 8.152], [6.295, 1.896, 7.294], [0.293, -0.042, 10.078], [6.444, 7.74, 17.178], [5.653, 8.899, 5.977], [4.717, 10.113, 6.542], [10.487, 3.394, 6.484], [0.808, 2.5, 10.83], [2.716, 5.958, 11.426], [2.374, 4.475, 10.908], [4.611, 5.762, 22.844], [9.305, 3.713, 15.43], [5.452, 5.946, 17.573], [6.05, 9.266, 21.317], [6.922, -0.027, 14.555], [6.57, 4.027, 17.059], [0.968, 9.21, 19.19], [7.306, 0.642, 18.738], [2.086, 7.586, 18.632], [4.137, 8.625, 12.815], [6.058, 2.354, 19.153], [6.399, 5.536, 19.204], [2.169, 5.764, 22.793], [0.799, 2.265, 21.312], [9.862, 9.264, 22.844], [4.935, 0.515, 21.026], [1.258, 6.95, 16.869], [5.011, 2.562, 17.386], [9.288, 5.011, 18.143], [10.184, 7.515, 21.029], [1.322, 8.145, 15.205], [4.936, 7.513, 21.03], [3.204, 7.318, 14.941], [10.185, 4.015, 21.028], [8.22, 8.012, 16.317], [2.169, 2.265, 22.785], [6.89, 10.08, 12.616], [8.716, 4.013, 22.421], [6.053, 2.264, 21.322], [7.804, 3.932, 18.773], [9.862, 5.764, 22.844], [4.972, 9.249, 17.458], [3.976, 4.478, 17.714], [4.935, 4.013, 21.03], [2.211, 0.512, 20.83], [8.563, 2.124, 18.512], [0.8, 5.765, 21.318], [2.169, 9.268, 22.79], [3.463, 4.012, 22.418], [7.42, 2.267, 22.8], [7.463, 4.01, 20.837], [4.205, 1.347, 13.214], [2.187, 3.865, 18.677], [10.24, 5.04, 16.437], [7.463, 0.52, 20.837], [0.993, 2.344, 19.234], [7.462, 7.514, 20.836], [4.61, 9.263, 22.841], [3.463, 0.512, 22.415], [8.502, 9.852, 17.674], [6.05, 5.763, 21.32], [8.713, 6.264, 15.744], [3.464, 7.513, 22.419], [7.42, 9.268, 22.79], [5.95, 9.565, 19.141], [2.213, 4.016, 20.831], [3.065, 9.639, 17.812], [8.714, 7.514, 22.42], [9.864, 2.263, 22.841], [10.184, 0.514, 21.026], [5.934, 0.722, 17.08], [1.448, 5.732, 19.178], [4.611, 2.262, 22.844], [3.278, 1.992, 18.16], [10.119, 8.911, 16.133], [1.769, 0.539, 18.593], [7.42, 5.765, 22.792], [4.024, 7.316, 18.037], [4.378, 2.95, 15.349], [2.212, 7.514, 20.835], [0.8, 9.264, 21.316], [8.716, 0.514, 22.42], [5.14, 7.663, 14.227], [7.321, 8.42, 14.676], [7.404, 4.469, 14.744], [2.179, 9.878, 14.895], [1.475, 4.075, 16.812], [3.54, 6.706, 10.264], [8.676, 0.401, 15.376], [0.761, 5.738, 14.338], [3.054, 10.225, 13.227], [3.003, 5.037, 15.311], [5.172, 9.515, 15.292]]}, "run_times": ["melt and quench of 2 cells with the learned potential PET-MAD, 64 runs (155 atoms): 3,767 to 5,596 s each on 4 vCPUs (AMD EPYC, Intel Xeon).", "r²SCAN relaxation, 128 runs (155 atoms): 109 to 782 s each on 16 vCPUs (AMD EPYC, Intel Xeon).", "HSE06 single point, 3 runs (155 atoms): 532 to 714 s each on 16 vCPUs (AMD EPYC, Intel Xeon)."]}